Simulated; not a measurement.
{"formula": "Cs2GaSb2", "space_group": "Pnma", "property": "relaxed structure and formation energy", "method": {"name": "r²SCAN+rVV10", "program": "dft", "known_error": "On compounds with a large volume per atom in our tests, it missed measured formation enthalpies by 0.06 eV per atom and volumes by 1.7% on average. Its competing phases and elements may have used any of our builds. Put on one zero, their energies agreed within 0.13 meV per atom in nine of ten, but about one magnetic run in fifty ended in another state."}, "notes": ["A learned potential took the relaxation's first steps, and DFT finished it. No distortion of lower symmetry was looked for, except any that an order of spins or orbitals brings, so the crystal may be unstable against one.", "The values with spin–orbit coupling rest on a further run, with no atom moved. All the others leave it out.", "The hull is built from a list of measured and predicted phases of these elements, in the same method. Most of those were relaxed by a learned potential and then loosely by DFT, which in a few left the potential's cell as it was.", "A label such as Cs1 counts that element's sites, in the structure's order.", "The formation energy is relative to bcc Cs, α-Ga and rhombohedral Sb.", "Our list of phases has no other structure of this formula, so none was compared.", "Without spin–orbit coupling, a narrow gap in r²SCAN+rVV10 of a compound of Sb, Te, Hg or Tl can be too wide as well as too narrow."], "values": {"formation_energy_eV_per_atom": -0.585, "energy_above_hull_meV_per_atom": 0, "cohesive_energy_eV_per_atom": 2.62, "band_gap_eV": 1.17, "gap_is_direct": false, "least_direct_gap_eV": 1.18, "density_g_per_cm3": 4.6, "volume_Å3_per_atom": 41.81, "magnetic_order": "none", "formation_energy_with_spin_orbit_eV_per_atom": -0.587, "band_gap_with_spin_orbit_eV": 1.16, "least_direct_gap_with_spin_orbit_eV": 1.18, "dimensions_of_bonding": 3, "is_polar": false, "nearest_neighbours_Å": {"Ga–Sb": 2.55, "Cs–Sb": 3.8}, "neighbours": {"Cs1": "7 Sb at 3.84 to 4.47 Å, 2 Ga at 3.93 and 3.97 Å and 3 Cs (1 at 4.12, 1 at 4.25 and 1 at 4.29 Å)", "Cs2": "7 Sb at 3.80 to 4.35 Å, 2 Ga at 4.05 and 4.09 Å and 4 Cs at 4.12 to 4.31 Å", "Ga1 and Ga2": "3 Sb at 2.55 to 2.59 Å, 1 Ga at 3.92 Å and 4 Cs at 3.93 to 4.09 Å", "Sb1": "2 Ga at 2.55 and 2.56 Å (100° apart), 6 Cs (2 at 3.80, 2 at 3.84 and 2 at 4.35 Å) and 2 Sb at 4.16 and 4.21 Å", "Sb2 and Sb3": "1 Ga at 2.58 Å, 1 Sb at 2.90 Å (Ga–Sb–Sb 101 to 102°) and 8 Cs at 3.91 to 4.47 Å [1 more Ga at 4.23 to 4.26 Å]", "Sb4": "2 Ga at 2.59 Å (117° apart) and 6 Cs (2 at 3.88, 2 at 3.92 and 2 at 4.00 Å)"}, "lowest_mixture_of_other_formulas": [{"formula": "CsSb", "space_group": "P2_12_12_1", "share_of_atoms": 0.4, "formation_energy_eV_per_atom": -0.621, "structure_is_from": "the Materials Project"}, {"formula": "Cs3Ga2Sb2", "space_group": "Immm", "share_of_atoms": 0.35, "formation_energy_eV_per_atom": -0.513, "structure_is_from": "Alexandria"}, {"formula": "CsGa2Sb2", "space_group": "I4/mmm", "share_of_atoms": 0.25, "formation_energy_eV_per_atom": -0.378, "structure_is_from": "OQMD"}], "energy_above_that_mixture_meV_per_atom": -63}, "measured": ["Measured at an unlisted temperature: a = 18.060 Å, b = 11.167 Å and c = 8.358 Å (Cordier and Ochmann, Zeitschrift für Kristallographie 195, 310, 1991; COD 8104496). The relaxed volume is 0.8% smaller. In the measured cell, the relaxed fractional coordinates put every atom within 0.02 Å of its measured place.", "Measured: volume 42.14 Å³/atom (diffraction)."], "structure": {"cell": {"a": 18.035, "b": 11.115, "c": 8.343}, "sites": [["Cs", "8d", 0.1304, 0.0323, 0.1223], ["Cs", "8d", 0.138, 0.056, 0.6301], ["Ga", "4c", 0.4206, 0.25, 0.3607], ["Ga", "4c", 0.4219, 0.25, 0.8914], ["Sb", "4c", 0.0122, 0.25, 0.3723], ["Sb", "4c", 0.2804, 0.25, 0.3], ["Sb", "4c", 0.2815, 0.25, 0.952], ["Sb", "4c", 0.4961, 0.25, 0.6248]], "relaxed_in": "r²SCAN+rVV10", "before_relaxation": {"source": "a measured one from the Crystallography Open Database", "space_group": "Pnma", "cell": {"a": 18.06, "b": 11.167, "c": 8.358}, "sites": [["Cs", "8d", 0.1298, 0.0333, 0.1236], ["Cs", "8d", 0.1384, 0.0568, 0.6315], ["Ga", "4c", 0.421, 0.25, 0.3596], ["Ga", "4c", 0.4219, 0.25, 0.8921], ["Sb", "4c", 0.0125, 0.25, 0.3727], ["Sb", "4c", 0.2809, 0.25, 0.2993], ["Sb", "4c", 0.2815, 0.25, 0.9529], ["Sb", "4c", 0.4956, 0.25, 0.6255]]}}, "notes_on_the_results": {"notes": ["The relaxed crystal is itself among the listed phases, one from the Materials Project, and the Materials Project or the COD lists a sample in its space group.", "No moments survive from a start with parallel spins.", "The band gap is indirect, from a point near k = (0, 0, 0.17) to a point near k = (0, 0, 0.12). At their nearest, the two edges' k-points lie 0.03 Å⁻¹ apart. The least direct gap lies at a point near k = (0, 0, 0.16). Here k is in the reciprocal axes of the conventional cell."]}, "run_times": {"relaxation_and_ground_state": ["The learned potential PET-MAD, first guess at the structure, which DFT may not use (40 atoms): 11 s on 4 vCPUs (AMD EPYC).", "r²SCAN+rVV10 single point (40 atoms, 8 k-points, spin-polarised): 4 s on one H100 GPU.", "r²SCAN+rVV10 single point (40 atoms, 4 k-points): 26 s on 4 vCPUs (Intel Xeon 6975P-C).", "r²SCAN+rVV10 relaxation, 2 runs (40 atoms): 4 s (24 k-points, 2 steps) and 5 s (8 k-points, 7 steps) on one H100 GPU.", "r²SCAN+rVV10 single point with band energies, 3 runs (40 atoms, 8 k-points): from 3 s (bands at 7 k-points) to 4 s (bands at 34 k-points) on one H100 GPU, summing to 11 s.", "r²SCAN+rVV10 single point with band energies (40 atoms, 8 k-points, bands at 15 k-points): 45 s on 16 vCPUs (Intel Xeon).", "r²SCAN+rVV10+SOC single point with band energies (40 atoms, 4 k-points, bands at 14 k-points): 6 s on one H100 GPU.", "Together these used 14 vCPU-minutes and 30 s of an H100."]}}